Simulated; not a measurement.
{"molecule": "GeH3(iBu)", "what": "The cross section and rate for the ionisation of isobutylgermane by electrons, with its polarisability, in the gas", "formula": "C4H12Ge", "ligands": {"iBu": "isobutyl"}, "about": "Each species is calculated as one molecule in vacuum, in its lowest form found. Molecules are chosen to fill series, and some have never been made.", "series": ["The ions of GeH3X, in the gas"], "method": {"structure": "The lowest form found of the neutral, a singlet, from starts that the learned potential OrbMol-v2 proposed. It was relaxed in ωB97X-D3(BJ), in PySCF.", "cross_section": "The binary-encounter-Bethe (BEB) model of Kim and Rudd (Phys. Rev. A 50, 3954), a formula with no fitted constant, on the binding and kinetic energies of Hartree–Fock orbitals from PySCF 2.15.1. Those are in def2-TZVP. The level with the largest share (98%) of the orbital that ωB97X-D3(BJ)'s ion lacks is moved to ωB97M-V's vertical ionisation energy, as is any that lies above that, and the others keep Hartree–Fock's energies, which are often too deep. The rates depend strongly on those levels, so they're rougher than the peak. It's the total over all the ions that a collision gives, but leaves out excitation followed by autoionisation. Orbitals of like energies are listed together. Atoms beyond Ne have that basis uncontracted, and SBKJC core potentials, after Huo and Kim (Chem. Phys. Lett. 319, 576). Ionisation from those cores is left out.", "on_G₀W₀'s_levels": "The same sum, on ωB97X-D3(BJ)'s orbitals in that basis, with their binding energies from PySCF's G₀W₀ (density-fitted, by analytic continuation), and with no level moved. Each estimates a band of the photoelectron spectrum, without spin–orbit coupling, though beyond about 20 eV a real band often breaks up into satellites. Levels that DFT puts deeper than 40 eV only keep DFT's energies, and are marked so. A level's make-up is Löwdin's, in the free atoms' orbitals.", "dipole_and_polarisability": "ωB97M-V without its VV10 term, in PySCF, with all electrons in x2c-TZVPPall and diffuse functions. The polarisability is the electronic part alone, from the dipole in small static fields."}, "checks_against_measurements": ["On 13 measured peak cross sections of main-group molecules (etchants, CO2 and halides of Si, Ga, Ge and Sn), BEB on Hartree–Fock's levels is off by a mean of 1.54 Å² (20.6%), and it misses the limits that were set beforehand (20% in values, 50% in their differences, and 85% of those with the right sign). Its mean signed error is -9.8%, and its largest is 3.71 Å². Its differences between related molecules are 38% off, and 10 of the 11 that are clearly not zero have the right sign. On those 13, BEB on G₀W₀'s levels is off by 22.7%, and misses the limits too. On 7 more (alcohols, oxides of nitrogen and C2H2), which are too few to judge, the two are off by 12.5% and 20.6%, or 16.1% and 19.5% with a rough value for SiMe4.", "The rates, and the cross sections away from the peak, aren't checked.", "On 240 measured photoelectron bands up to 20 eV, of 50 small closed-shell molecules with no metal (matched in order), G₀W₀ is off by a mean of 0.24 eV (1.6%) and at most 1.0 eV, which passes the limit of 3% that was set beforehand. On 58 measured first bands of closed shells, many with heavy atoms, G₀W₀ is off by a mean of 0.15 eV (1.3%) and at most 0.5 eV, which passes the limit of 3% that was set beforehand. Radicals' aren't checked.", "On 16 measured polarisabilities (of hydrides, halides, three metallocenes and OsO4), ωB97M-V is off by a mean of 0.31 Å³ (3.6%), which passes the limit of 6% that was set beforehand, as do its trends. It had no case like this one, so this counts as unchecked."], "vertical_ionisation_energy_eV": {"ωB97M-V": 10.28, "PBE0-D3(BJ)": 10.07, "r²SCAN-D4": 9.93, "B2GP-PLYP-D3(BJ)": 10.26, "CCSD(T)": 10.41}, "Hartree–Fock_orbitals_[binding_eV,kinetic_eV,electrons]": [[11.1, 27.9, 2, "moved to the ionisation energy"], [12.2, 20.3, 2], [12.3, 17.9, 2], [12.7, 27.8, 2], [13.0, 28.3, 2], [13.5, 29.8, 2], [14.6, 26.5, 4], [15.6, 26.2, 2], [16.2, 25.4, 2], [17.1, 24.3, 2], [19.4, 14.1, 2], [21.1, 30.7, 2], [25.2, 33.9, 4], [29.5, 34.2, 2], [305.4, 435.9, 8]], "BEB_cross_section_Å²": {"12 eV": 0.234, "15 eV": 1.7, "20 eV": 5.19, "30 eV": 10.3, "50 eV": 14.4, "70 eV": 15.1, "100 eV": 14.5, "200 eV": 11.2, "500 eV": 6.45, "1000 eV": 3.88}, "its_peak": {"eV": 70, "Å²": 15.1}, "BEB_rate_coefficient_for_Maxwellian_electrons_m³_per_s": {"kT = 2 eV": {"value": 2.5e-16, "with_the_methods'_highest_and_lowest_ionisation_energies": [2.4e-16, 2.7e-16]}, "kT = 3 eV": {"value": 2.4e-15, "with_the_methods'_highest_and_lowest_ionisation_energies": [2.4e-15, 2.5e-15]}, "kT = 5 eV": {"value": 1.8e-14, "with_the_methods'_highest_and_lowest_ionisation_energies": [1.8e-14, 1.8e-14]}, "kT = 10 eV": {"value": 1e-13, "with_the_methods'_highest_and_lowest_ionisation_energies": [1e-13, 1e-13]}}, "on_G₀W₀'s_levels": {"G₀W₀_levels_[binding_eV,kinetic_eV,electrons,make-up]": [[10.6, 28.8, 2, "59% C 2p, 21% Ge 4p"], [11.7, 22.7, 4, "51% H 1s, 27% C 2p"], [12.0, 24.6, 2, "48% H 1s, 35% C 2p"], [12.3, 26.6, 2, "48% C 2p, 33% H 1s"], [12.7, 30.1, 2, "61% C 2p, 34% H 1s"], [13.8, 26.8, 4, "58% C 2p, 36% H 1s"], [14.6, 26.7, 2, "63% C 2p, 28% H 1s"], [15.2, 25.9, 2, "67% C 2p, 26% H 1s"], [15.9, 25.0, 2, "65% C 2p, 27% H 1s"], [17.9, 17.7, 2, "36% H 1s, 29% Ge 4s"], [19.0, 28.6, 2, "32% H 1s, 29% C 2p"], [22.3, 34.3, 4, "47% C 2s, 31% H 1s"], [25.5, 34.9, 2, "65% C 2s, 21% H 1s"], [279.4, 435.5, 8, "99% C 1s", "DFT's"]], "BEB_cross_section_Å²": {"12 eV": 0.242, "15 eV": 2.16, "20 eV": 6.14, "30 eV": 11.8, "50 eV": 15.9, "70 eV": 16.5, "100 eV": 15.8, "200 eV": 12.1, "500 eV": 6.95, "1000 eV": 4.16}, "its_peak": {"eV": 68, "Å²": 16.5}, "BEB_rate_coefficient_for_Maxwellian_electrons_m³_per_s": {"kT = 2 eV": 3e-16, "kT = 3 eV": 2.9e-15, "kT = 5 eV": 2.1e-14, "kT = 10 eV": 1.2e-13}, "agreement": "Its first level, at 10.57 eV, is 3% above ωB97M-V's vertical ionisation energy. Its peak is 10% above that on Hartree–Fock's levels, and its rate at kT = 3 eV is 20% above theirs."}, "in_ωB97M-V": {"dipole_moment_D": 0.85, "mean_polarisability_Å³": 12.6}, "atoms_in_ωB97X-D3(BJ)_Å": "Ge 0.000 0.000 0.000; H 0.561 -1.401 0.309; H -1.098 -0.149 -1.069; H 1.133 0.866 -0.585; C -1.857 2.742 0.456; C -0.871 2.346 1.559; C -1.316 2.909 2.912; C -0.683 0.823 1.637; H -2.842 2.274 0.626; H -1.509 2.430 -0.542; H -2.004 3.834 0.428; H 0.109 2.795 1.312; H -2.299 2.497 3.201; H -1.409 4.007 2.879; H -0.599 2.652 3.708; H 0.022 0.573 2.448; H -1.640 0.337 1.896", "run_times": ["ωB97X-D3(BJ) relaxations of a neutral species, with its vibrations, and its single points in four functionals and with spin–orbit coupling, and its ions at that structure, its Hartree–Fock orbitals and its dipole in small fields, in PySCF (17 atoms): 567 s on 8 vCPUs (AMD EPYC).", "ωB97X-D3(BJ) single points of a neutral and its cation, with the neutral's Hartree–Fock orbitals and G0W0 levels, in PySCF (17 atoms): 91 s on 4 vCPUs (Intel Xeon)."]}